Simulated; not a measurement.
{"step": "Ti(Cp)* → Ti* + (Cp)*", "abbreviations": {"Cp": "cyclopentadienyl, C5H5"}, "face": "Al₃Ti(110)", "about": "Part of a network of reactions for the thermal atomic layer deposition of Al3Ti on itself. The slab was cut from the crystal at rev-vdW-DF2's lattice (a = 3.833, c = 8.610 Å), and is 8.1 Å thick, with its lowest 57% of atoms held and Al outermost. In rev-vdW-DF2 it had the lowest surface energy of 23 endings of 9 low-index faces that aren't polar, each in its smallest cell, at chemical potentials midway between those of the film's equilibria with its two neighbouring solids. In rev-vdW-DF2's tests of this slab with Cl, CO and an adatom, a finer k-mesh than the energies' moved an energy of adsorption by up to 0.03 eV (1.9%), a wider cell (where the site was the same) by 0.007 eV (0.5%), and more held layers by 0.07 eV (4.5%), where the percentages are of those energies' mean size.", "method": "Plane-wave PAW DFT in our DFT code. rev-vdW-DF2 made the structures and vibrations, from starts that learned potentials proposed, and r²SCAN+rVV10, optB88-vdW and RPBE are single points on those structures. optB88-vdW is close kin to rev-vdW-DF2, so their agreement shows little, and RPBE has no dispersion, so it binds large fragments too weakly. A star marks what is adsorbed. Each fragment is alone in its cell on a clean face, where a film that grows is crowded and rough. Energies are electronic, with no zero-point energy unless they say so. The slab is Al66Ti18, with its lowest 48 atoms held, in a cell of 1.40 nm² by 25 Å, with a dipole correction. Its k-mesh is 2×2 shifted for structures and 3×3 shifted for energies, which are extrapolated from a Gaussian smearing of 0.2 eV. Each energy had a search for lower electronic states. rev-vdW-DF2's also tested for a magnet, and the other methods have spin only where it found one. Wavenumbers are with the slab held still, so by the reduced mass the stretch of a bond to one of its atoms is too low, by up to about half where that atom is much the lighter. Reactants and products are each at their lowest found, and apart, from runs that aren't among those timed here. Atoms count as bonded within 1.22 times the sum of their covalent radii plus 0.1 Å, and hollows of different stacking aren't told apart.", "search": "The learned potential PET-MAD began 32 scans, and refined the lowest, which it also tried at 24 other places. Another learned potential climbed from 32 copies of the lowest tops. DFT tried 3 of the lowest paths, and a lower one may exist. Moves between sites and conformers are taken to be faster than the step. One calculator jumped between all these structures, which is the likely cause of any warning on its trajectory's energy.", "known_errors": ["Against 15 barriers of small molecules on Ru, Rh, Ir and NiAl, derived from measurements (three are those of functionals that match molecular beams, one of them RPBE), the mean absolute error was 0.41 eV (46% of the mean size) in rev-vdW-DF2, 0.50 (55%) in r²SCAN+rVV10, 0.35 (39%) in optB88-vdW and 0.16 (18%) in RPBE. On average rev-vdW-DF2 put the 7 from the gas 0.56 eV (77%) too low, the 5 splittings on the surface 0.29 eV (31%) too low and the 3 recombinations 0.28 eV (22%) too high. In rev-vdW-DF2, 29 differences between them of over 0.2 eV (0.87 on average) were 58% off, and 86% had the right sign. So rev-vdW-DF2 missed our pass mark (0.2 eV and 25%, with differences under 50% off and 85% right in sign). RPBE met it. Trends between faces are barely tested. No measured case had a halogen, a precursor or a large ligand, or was on Mo or a silicide.", "In all 26 whole reactions that were checked against tabulated enthalpies (of metal halides, carbonyls and RuO₄), all four methods put the way from the gaseous precursor to the film too far uphill, by a mean 1.6 to 1.9 eV a molecule (47% to 57% of the mean size). Their spread doesn't show this error, and how it's shared among the steps is unknown.", "A random 162 steps were searched again on PET-MAD alone, about three times as hard and from another seed. In rev-vdW-DF2 its top was over 0.1 eV lower (about 14% of a typical barrier) in 24, and that much higher in 11. Only 10 of the lower ones were converged saddles that lead to the products, and those were at most 0.5 eV lower.", "As a test of the program alone, VASP made r²SCAN+rVV10 single points on the same structures for 1099 steps of smaller fragments without spin. Its barriers differed from our DFT code's by a mean 0.004 eV (0.6% of their mean size), and by at most 0.03."], "outcome": "The top is a saddle that was converged on DFT's forces, with a negative curvature along its mode. DFT relaxations from its two sides gave the structures before and after it. Those could stop at 0.05 eV/Å, so either may be a shelf and no true minimum.", "top_above_the_reactants_eV": {"rev-vdW-DF2": 2.42, "r²SCAN+rVV10": 2.59, "optB88-vdW": 2.39, "RPBE": 2.53, "range": "0.20 eV, 8% of their mean size (0.20 eV without RPBE)"}, "reaction_energy_eV": {"rev-vdW-DF2": 2.01, "r²SCAN+rVV10": 2.22, "optB88-vdW": 1.97, "RPBE": 2.13, "range": "0.25 eV, 12% of their mean size (0.25 eV without RPBE)", "signs": "agree"}, "rates": {"about": "By transition-state theory, at kT/h over the highest in free energy of the top and the two sides, with no tunnelling, diffusion or count of equivalent paths. Where two fragments meet, a constant is per site, and is to be multiplied by both coverages. The adsorbate's atoms vibrate harmonically on a rigid slab, with imaginary modes and those under 50 cm⁻¹ raised to that, which understates the entropy of what is loosely bound.", "°C": [200, 300, 400], "forward": {"rev-vdW-DF2_zero_point_change_to_the_top_eV": -0.06, "rev-vdW-DF2_prefactor_over_the_top_at_300_°C_per_s": "4.7e+12", "log10_rate_constant_per_s": {"rev-vdW-DF2": [-12.5, -8.0, -4.9], "r²SCAN+rVV10": [-14.3, -9.5, -6.2], "optB88-vdW": [-12.1, -7.7, -4.7], "RPBE": [-13.6, -9.0, -5.7], "range": [2.2, 1.8, 1.5], "range_without_RPBE": [2.2, 1.8, 1.5]}}, "backward": {"rev-vdW-DF2_zero_point_change_to_the_top_eV": -0.02, "rev-vdW-DF2_prefactor_over_the_top_at_300_°C_per_s": "2.2e+12", "log10_rate_constant_per_s": {"rev-vdW-DF2": [8.1, 8.9, 9.4], "r²SCAN+rVV10": [8.6, 9.2, 9.7], "optB88-vdW": [8.0, 8.8, 9.3], "RPBE": [8.2, 9.0, 9.5], "range": [0.6, 0.4, 0.4], "range_without_RPBE": [0.6, 0.4, 0.4]}}}, "in_rev-vdW-DF2": {"apart": {"Ti(Cp)*": "Ti to 5 Al", "Ti*": "Ti to 4 Al and 1 Ti", "(Cp)*": "C to 1 Al (×2)"}, "along_the_path": {"before": {"eV_against_the_top_on_the_structures_mesh": -2.41, "parting_Ti1–C6_Å": 2.36, "bonded": "Ti to 5 Al"}, "top": {"eV_against_the_top_on_the_structures_mesh": 0.0, "parting_Ti1–C6_Å": 3.42, "bonded": "Ti to 3 Al and 1 Ti; C to 1 Al (×2)"}, "after": {"eV_against_the_top_on_the_structures_mesh": -0.46, "parting_Ti1–C6_Å": 4.77, "bonded": "Ti to 4 Al and 1 Ti; C to 1 Al (×2)"}}, "at_the_top": {"bonds_to_the_slab_Å": {"Ti1–Al(s)": [2.6, 2.6, 2.65], "Ti1–Ti(s)": [2.76], "C2–Al(s)": [2.32], "C4–Al(s)": [2.36]}, "own_bonds_Å": {"C2–C4": 1.44, "C4–C6": 1.43, "C6–C8": 1.41, "C2–C10": 1.43, "C8–C10": 1.4}, "bader_charge_e": -0.35, "bader_charges_e": {"Ti1": 0.43, "C2": -0.34, "C4": -0.31, "C6": -0.13, "C8": -0.04, "C10": -0.09}, "work_function_eV": {"clean": 4.3, "with_it": 3.97}, "d_band_centre_of_the_bonded_atoms_when_clean_eV": 1.23, "moment_of_the_cell_μB": 1.26, "largest_move_of_a_slab_atom_Å": 0.2, "wavenumbers_cm-1": "37i 56 64 74 111 200 204 210 219 561 578 706 731 742 787 816 832 859 978 995 1032 1056 1106 1231 1326 1341 1411 1418 3026 3095 3107 3113 3137", "structure_Å": "Ti1 0.00 0.00 1.09; C2 -4.60 -2.58 2.31; H3 -5.27 -3.44 2.35; C4 -3.16 -2.68 2.33; H5 -2.60 -3.62 2.35; C6 -2.66 -1.40 2.71; H7 -1.61 -1.18 2.93; C8 -3.75 -0.52 2.88; H9 -3.68 0.54 3.11; C10 -4.93 -1.24 2.67; H11 -5.95 -0.85 2.75; Ti(s) 1.50 0.01 -1.23; Al(s) -1.18 0.00 -1.28; Al(s) 0.17 -2.34 -0.03; Al(s) 0.16 2.35 0.00; Al(s) -5.21 -2.10 0.13; Al(s) -2.46 -2.09 0.15"}}, "run_times": ["a search for a fragment's poses with the learned potential PET-MAD (95 atoms): 511 s on 16 vCPUs (AMD EPYC).", "a search for a step's saddles with the learned potential PET-MAD (95 atoms): 1,730 s on 16 vCPUs (AMD EPYC).", "rev-vdW-DF2 search for a saddle and its ends in our DFT code, with the learned potential PET-MAD choosing the steps (95 atoms): 1,489 s on 16 vCPUs (AMD EPYC).", "rev-vdW-DF2 relaxation of a slab in our DFT code (84 atoms): 22 s on 16 vCPUs (AMD EPYC).", "rev-vdW-DF2 single point on a slab in our DFT code, with a search for lower electronic states, 3 runs (84 to 95 atoms): 16 to 228 s each on 16 vCPUs (AMD EPYC).", "r²SCAN+rVV10 single point on a slab in our DFT code, with a search for lower electronic states, 2 runs (84 to 95 atoms): 87 to 2,961 s each on 16 vCPUs (AMD EPYC, Intel Xeon).", "optB88-vdW single point on a slab in our DFT code, with a search for lower electronic states, 2 runs (84 to 95 atoms): 23 to 246 s each on 16 vCPUs (AMD EPYC, Intel Xeon).", "RPBE single point on a slab in our DFT code, with a search for lower electronic states, 2 runs (84 to 95 atoms): 21 to 356 s each on 16 vCPUs (AMD EPYC, Intel Xeon).", "searches for saddles and their ends with a learned potential, and not DFT (95 atoms): 8 s on one shared H100.", "rev-vdW-DF2 force constants of an adsorbate by finite differences in our DFT code, 2 runs (95 atoms): 863 to 1,033 s each on 16 vCPUs (Intel Xeon)."]}